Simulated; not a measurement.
{"formula": "Mg4AuZn3", "space_group": "R-3m", "property": "orbital make-up of the electronic states", "method": {"name": "r²SCAN, with Löwdin's projections of the states", "program": "our DFT code", "known_error": "In our tests on 61 crystals, our DFT code and VASP agreed within 0.05 eV on a centre and 1 point on a share nine times in ten, but another choice of orbitals often changes a share by 10 to 60% of itself, and typically moves a centre by 0.1 eV, or by 0.3 for an early metal's d and 0.7 for a metal's p."}, "notes": ["Our DFT code projects the states on free atoms' orbitals, made orthogonal by Löwdin's method, and our own script averages over energy, so counts and shares are approximate.", "A shell's centre is the mean energy of the middle 80% of its filled states, over all its element's atoms, and its marks are the means around their 10% and 90% points. Its count includes its share of the bonds, so a formally empty shell has one too.", "In our tests against measurement (in arXiv:1505.05245 and arXiv:2007.11150), r²SCAN put the d states of Zn and Cd 1.6 to 3.2 eV too high.", "Energies are from the Fermi level, and states are counted down to −12 eV, or −17 for Zn 3d. A shell may have gaps between its marks, so its centre is a mean and needn't be a level. Weight in a distant band can pull a mark far out, and the centre too.", "Densities of states are of both spins, and are converged to about 5%, except beside narrow peaks and in dips. Those at the Fermi level are averaged over about 0.1 eV, so beside a steep edge they take in its tail.", "These states are calculated without spin–orbit coupling, which would split Au 5d."], "caution": "Some of these results are doubtful; see the notes after them.", "structure": {"cell": {"a": 4.612, "c": 22.564}, "sites": [["Mg", "6c", 0, 0, 0.1236], ["Mg", "6c", 0, 0, 0.3737], ["Au", "3a", 0, 0, 0], ["Zn", "3b", 0, 0, 0.5], ["Zn", "6c", 0, 0, 0.2472]], "relaxed_in": "r²SCAN", "starting_structure": "a calculated one from the Alexandria database"}, "values": {"filled_shells": {"Au 5d": {"electrons_per_atom": 9.8, "centre_eV": -5.29, "lower_mark_eV": -5.9, "upper_mark_eV": -4.5}, "Zn 3d": {"electrons_per_atom": 10.0, "centre_eV": -7.74, "lower_mark_eV": -7.9, "upper_mark_eV": -7.5}}, "states_at_the_fermi_level_per_eV_per_atom": 0.29, "mean_states_per_eV_per_atom_in_ranges_from_the_fermi_level": {"−1.5 to 0 eV": 0.29, "−0.3 to 0 eV": 0.29, "0 to 0.3 eV": 0.28, "0 to 1.5 eV": 0.3}, "shares_at_the_fermi_level_percent": {"Au 5d": 2, "Zn 3d": 1, "the rest": 98}, "states_at_the_fermi_level_per_eV_per_atom_of_its_element": {"Au 5d": 0.041, "Zn 3d": 0.004}}, "ground_state": {"method": "r²SCAN", "program": "our DFT code", "energy_above_hull_meV_per_atom": 78, "magnetic_order": "none"}, "notes_on_the_results": {"notes": ["Within 1.5 eV of the Fermi level the density of states, per eV and atom and averaged over about 0.1 eV, is highest (0.32) at +1.40 eV. Within 1.5 eV of the Fermi level it is lowest (0.26) at −0.55 eV.", "The rest of the states lies in shells that aren't named, such as most elements' outer s, or in no orbital, as between the atoms. At the Fermi level it is so large that the named shells are a poor description. Most metals' empty p shells aren't projected on, so their neighbours' counts and shares take in part of that weight."]}, "run_times": {"this_property": ["Our DFT code, r²SCAN single point with density of states (8 atoms, 9×9×9 k-mesh, 17×17×17 k-mesh for the density of states): 36 s on 16 vCPUs (Intel Xeon)."]}}